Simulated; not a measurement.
{"formula": "AgPH2Se4", "space_group": "P1", "property": "band gap", "method": {"name": "HSE06, without phonons or spin–orbit coupling, but for the values that name the coupling", "program": "dft", "known_error": "In our tests on 80 compounds of Cu or Ag, HSE06 missed the measured gap by 0.35 eV on average, and was usually too narrow."}, "notes": ["HSE06's band edges were sought on its k-mesh, at points where the ground state's bands lie at or near their edges, and where its own levels pointed to a narrower gap. So a place that symmetry doesn't fix is usually taken from those bands, and is only rough.", "Coordinates of k are in the reciprocal axes of the conventional cell."], "structure": {"cell": {"a": 5.949, "b": 6.19, "c": 6.582, "alpha": 116.36, "beta": 116.25, "gamma": 90.34}, "sites": [["Ag", "1a", 0, 0, 0], ["P", "1a", 0.7422, 0.2418, 0.505], ["H", "1a", 0.338, 0.0015, 0.5162], ["H", "1a", 0.6525, 0.53, 0.923], ["Se", "1a", 0.1018, 0.2132, 0.7742], ["Se", "1a", 0.4028, 0.899, 0.3025], ["Se", "1a", 0.6054, 0.5785, 0.7087], ["Se", "1a", 0.7462, 0.2946, 0.2055]], "relaxed_in": "r²SCAN", "starting_structure": "a calculated one from the Alexandria database"}, "values": {"band_gap_eV": 2.47, "gap_type": "indirect", "valence_top_at": "zone-boundary point k = (0.5, 0.5, −0.5)", "conduction_bottom_at": "near k = (−0.49, 0.37, 0.26)", "least_direct_gap_eV": 2.65, "least_direct_gap_at": "near k = (0.4, 0.35, −0.63)", "band_gap_with_spin_orbit_eV": 2.45}, "ground_state": {"method": "r²SCAN", "program": "dft", "energy_above_hull_meV_per_atom": 27, "band_gap_eV": 1.83, "magnetic_order": "none"}, "notes_on_the_results": {"notes": ["The gap with spin–orbit coupling is HSE06's, less the 0.02 eV that the coupling takes from the gap in r²SCAN on this structure."]}, "run_times": {"this_property": ["HSE06 single point with band energies (8 atoms, 60 k-points, bands at 8 k-points): 35 s on 16 vCPUs (Intel Xeon).", "r²SCAN+SOC single point with band energies (8 atoms, 60 k-points, with a search for the band edges over many further k-points): 21 s on 16 vCPUs (AMD EPYC).", "Together these used 15 vCPU-minutes.", "Of these, the runs added for a study of the band edges with spin–orbit coupling (methods run: r²SCAN+SOC) used 5.6 vCPU-minutes.", "A calculation may also rest on runs that weren't added for it."]}}